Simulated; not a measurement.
{"formula": "PdPtAuZn", "space_group": "P4mm", "property": "electric field gradients and quadrupole couplings", "method": {"name": "r²SCAN", "program": "our DFT code", "known_error": "These runs use's own PAW data, which differ from the ground state's."}, "notes": ["The gradients are for atoms at rest. Vzz is the tensor's principal value of largest size. A coupling is the size of eQVzz/h, for the isotope's tabulated quadrupole moment Q (Stone, IAEA, INDC(NDS)-0833, 2021).", "Spin–orbit coupling is left out, which can move the gradients at and beside Pt and Au. In our tests it moved some heavy elements' by next to nothing, and Bi's in Bi₂Se₃ by over half.", "We haven't compared a gradient at Pt with measurement, so the known error doesn't cover it."], "caution": "Some of these results are doubtful; see the notes after them.", "structure": {"cell": {"a": 2.906, "c": 7.169}, "sites": [["Pd", "1a", 0, 0, 0], ["Pt", "1a", 0, 0, 0.4456], ["Au", "1b", 0.5, 0.5, 0.7263], ["Zn", "1b", 0.5, 0.5, 0.2223]], "relaxed_in": "r²SCAN", "starting_structure": "a calculated one from the Alexandria database"}, "values": {"sites": {"Pd": {"Vzz_1e21_V_per_m2": 2.1, "asymmetry": 0.0, "isotope": "105Pd", "quadrupole_coupling_size_MHz": 33.4, "highest_NQR_line_MHz": 10.0}, "Pt": {"Vzz_1e21_V_per_m2": 5.79, "asymmetry": 0.0}, "Au": {"Vzz_1e21_V_per_m2": -1.06, "asymmetry": 0.0, "Vzz_axis": "along c", "isotope": "197Au", "quadrupole_coupling_size_MHz": 14.1, "highest_NQR_line_MHz": 7.04}, "Zn": {"Vzz_1e21_V_per_m2": -0.92, "asymmetry": 0.0, "isotope": "67Zn", "quadrupole_coupling_size_MHz": 2.7, "highest_NQR_line_MHz": 0.81}}}, "ground_state": {"method": "r²SCAN", "program": "our DFT code", "energy_above_hull_meV_per_atom": 25, "magnetic_order": "none"}, "notes_on_the_results": {"notes": ["By Löwdin's projections in our DFT code, Au's d orbitals hold 9.74 electrons, and dxy + dx²−y² − (dxz + dyz)/2 − dz² is +0.01, with z along the axis of Vzz. These counts move charge from anions to cations, so they compare only between sites with like neighbours, and to about 0.03 electron. A positive imbalance makes Vzz more positive, but uneven p orbitals, which aren't counted, often outweigh it.", "The gradient at Pd and Pt is what is left of large parts that cancel. In our repeats of gradients over 0.3 × 10²¹ V/m² that passed our other checks, our DFT code's and VASP's sizes differed by over a quarter at 3 of 36 sites of Pd.", "The gradient at Au is less sure than the known error says. Those of linear gold(I) were 11 to 38% too small, and those of square-planar gold(III) up to 1.9 mm/s off, most of all where the measured one is near zero.", "At Pd, Pt and Zn, a coarser mesh of k-points may change the gradient by up to a quarter, or by 0.04 × 10²¹ V/m² where it is small."]}, "run_times": {"this_property": ["Our DFT code, r²SCAN single point with electric field gradients (4 atoms, 15,884 k-points): 2.1 min on 4 vCPUs (Intel Xeon).", "Our DFT code, r²SCAN single point with electric field gradients on a coarser k-mesh as a check (4 atoms, 6,272 k-points): 55 s on 4 vCPUs (Intel Xeon).", "Our DFT code, r²SCAN single point (4 atoms, 3,468 k-points): 39 s on 4 vCPUs (AMD EPYC).", "Together these used 15 vCPU-minutes."]}}